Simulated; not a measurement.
{"step": "Si3H8* + Br* → SiH3SiH2SiH2* + HBr*", "face": "C54-TiSi₂(131)", "about": "Part of a network of reactions for the thermal atomic layer deposition of TiSi2 on itself. The slab was cut from the crystal at rev-vdW-DF2's lattice (a = 4.805, b = 8.267, c = 8.541 Å), and is 7.5 Å thick, with its lowest 50% of atoms held and Si and Ti outermost. In rev-vdW-DF2 its surface energy is 10% above that of the lowest face that was tried, (111), at chemical potentials midway between those of the film's equilibria with its two neighbouring solids. In rev-vdW-DF2's tests of this slab with Cl, CO and an adatom, a finer k-mesh than the energies' moved an energy of adsorption by up to 0.01 eV (0.8%), a wider cell (where the site was the same) by 0.008 eV (0.5%), and more held layers by 0.01 eV (0.7%), where the percentages are of those energies' mean size. By rev-vdW-DF2's static energies this ending would take up more Si even at the film's Si-poor limit, so a lone fragment here binds to a face that would probably be partly covered. The film is taken to be this form of the crystal, though it may grow in another, or be amorphous.", "method": "Plane-wave PAW DFT in our DFT code. rev-vdW-DF2 made the structures and vibrations, from starts that learned potentials proposed, and r²SCAN+rVV10, optB88-vdW and RPBE are single points on those structures. optB88-vdW is close kin to rev-vdW-DF2, so their agreement shows little, and RPBE has no dispersion, so it binds large fragments too weakly. A star marks what is adsorbed. Each fragment is alone in its cell on a clean face, where a film that grows is crowded and rough. Energies are electronic, with no zero-point energy unless they say so. The slab is Ti24Si48, with its lowest 36 atoms held, in a cell of 1.11 nm² by 25 Å, with a dipole correction. Its k-mesh is 2×2 shifted for structures and 3×3 shifted for energies, which are extrapolated from a Gaussian smearing of 0.2 eV. Each energy had a search for lower electronic states. rev-vdW-DF2's also tested for a magnet, and the other methods have spin only where it found one. Wavenumbers are with the slab held still, so by the reduced mass the stretch of a bond to one of its atoms is too low, by up to about half where that atom is much the lighter. Reactants and products are each at their lowest found, and apart, from runs that aren't among those timed here. For a metal complex that any cycle doses, a whole silane, H2, O2, O3 and N2O, that is only among the forms in which it lands from the gas. Atoms count as bonded within 1.22 times the sum of their covalent radii plus 0.1 Å, and hollows of different stacking aren't told apart.", "search": "The learned potential PET-MAD began 36 scans and 80 guesses with the bonds half made, and refined the lowest, which it also tried at 24 other places. Another learned potential climbed from 32 copies of the lowest tops. DFT tried 1 of the lowest paths, and a lower one may exist. Moves between sites and conformers are taken to be faster than the step. One calculator jumped between all these structures, which is the likely cause of any warning on its trajectory's energy.", "known_errors": ["Against 15 barriers of small molecules on Ru, Rh, Ir and NiAl, derived from measurements (three are those of functionals that match molecular beams, one of them RPBE), the mean absolute error was 0.41 eV (46% of the mean size) in rev-vdW-DF2, 0.50 (55%) in r²SCAN+rVV10, 0.35 (39%) in optB88-vdW and 0.16 (18%) in RPBE. On average rev-vdW-DF2 put the 7 from the gas 0.56 eV (77%) too low, the 5 splittings on the surface 0.29 eV (31%) too low and the 3 recombinations 0.28 eV (22%) too high. In rev-vdW-DF2, 29 differences between them of over 0.2 eV (0.87 on average) were 58% off, and 86% had the right sign. So rev-vdW-DF2 missed our pass mark (0.2 eV and 25%, with differences under 50% off and 85% right in sign). RPBE met it. Trends between faces are barely tested. No measured case had a halogen, a precursor or a large ligand, or was on Mo or a silicide.", "A random 162 steps were searched again on PET-MAD alone, about three times as hard and from another seed. In rev-vdW-DF2 its top was over 0.1 eV lower (about 14% of a typical barrier) in 24, and that much higher in 11. Only 10 of the lower ones were converged saddles that lead to the products, and those were at most 0.5 eV lower.", "As a test of the program alone, VASP made r²SCAN+rVV10 single points on the same structures for 1099 steps of smaller fragments without spin. Its barriers differed from our DFT code's by a mean 0.004 eV (0.6% of their mean size), and by at most 0.03."], "outcome": "The top is a saddle that was converged on DFT's forces, with a negative curvature along its mode. DFT relaxations from its two sides gave the structures before and after it. Those could stop at 0.05 eV/Å, so either may be a shelf and no true minimum.", "top_above_the_reactants_eV": {"rev-vdW-DF2": 2.11, "r²SCAN+rVV10": 2.22, "optB88-vdW": 2.16, "RPBE": 2.1, "range": "0.12 eV, 6% of their mean size (0.11 eV without RPBE)"}, "reaction_energy_eV": {"rev-vdW-DF2": 1.05, "r²SCAN+rVV10": 1.19, "optB88-vdW": 1.05, "RPBE": 0.91, "range": "0.28 eV, 27% of their mean size (0.14 eV without RPBE)", "signs": "agree"}, "rates": {"about": "By transition-state theory, at kT/h over the highest in free energy of the top and the two sides, with no tunnelling, diffusion or count of equivalent paths. Where two fragments meet, a constant is per site, and is to be multiplied by both coverages. The adsorbate's atoms vibrate harmonically on a rigid slab, with imaginary modes and those under 50 cm⁻¹ raised to that, which understates the entropy of what is loosely bound.", "°C": [200, 300, 400], "forward": {"rev-vdW-DF2_zero_point_change_to_the_top_eV": -0.04, "rev-vdW-DF2_prefactor_over_the_top_at_300_°C_per_s": "7.1e+12", "log10_rate_constant_per_s": {"rev-vdW-DF2": [-9.2, -5.3, -2.6], "r²SCAN+rVV10": [-10.4, -6.3, -3.4], "optB88-vdW": [-9.7, -5.7, -2.9], "RPBE": [-9.2, -5.3, -2.5], "range": [1.2, 1.0, 0.9], "range_without_RPBE": [1.2, 1.0, 0.8]}}, "backward": {"rev-vdW-DF2_zero_point_change_to_the_top_eV": -0.03, "rev-vdW-DF2_prefactor_over_the_top_at_300_°C_per_s": "6.3e+11", "log10_rate_constant_per_s": {"rev-vdW-DF2": [0.8, 2.7, 4.0], "r²SCAN+rVV10": [1.2, 3.0, 4.3], "optB88-vdW": [0.4, 2.3, 3.7], "RPBE": [-0.6, 1.5, 3.0], "range": [1.8, 1.5, 1.3], "range_without_RPBE": [0.8, 0.7, 0.6]}}}, "in_rev-vdW-DF2": {"apart": {"Si3H8*": "Si to 1 Si and 2 Ti (×2); H to 1 Ti (×3); Si to 2 Si and 1 Ti; H to 1 Si", "Br*": "Br to 1 Ti", "HBr*": "Br to 1 Ti", "SiH3SiH2SiH2*": "Si to 3 Si and 2 Ti; H to 1 Ti (×3); Si to 2 Ti; Si to 1 Ti"}, "along_the_path": {"before": {"eV_against_the_top_on_the_structures_mesh": -1.29, "parting_Si8–H11_Å": 1.68, "forming_H11–Br12_Å": 2.98, "bonded": "Si to 1 Si and 2 Ti (×2); H to 1 Ti (×3); Si to 2 Si and 1 Ti; H to 1 Si; Br to 1 Si and 1 Ti"}, "top": {"eV_against_the_top_on_the_structures_mesh": 0.0, "parting_Si8–H11_Å": 2.52, "forming_H11–Br12_Å": 1.51, "bonded": "Si to 1 Si and 2 Ti (×2); H to 1 Ti (×2); Si to 2 Si and 1 Ti; H to 1 Si"}, "after": {"eV_against_the_top_on_the_structures_mesh": -0.17, "parting_Si8–H11_Å": 3.87, "forming_H11–Br12_Å": 1.48, "bonded": "Si to 1 Si and 2 Ti (×2); H to 1 Ti (×2); Si to 2 Si and 1 Ti; H to 1 Si"}}, "at_the_top": {"bonds_to_the_slab_Å": {"Si1–Ti(s)": [2.65, 2.74], "Si1–Si(s)": [2.76], "H4–Ti(s)": [1.91], "Si5–Si(s)": [2.57, 2.62], "Si5–Ti(s)": [2.64], "H6–Si(s)": [1.68], "Si8–Si(s)": [2.57], "Si8–Ti(s)": [2.64, 2.83], "H10–Ti(s)": [1.99]}, "own_bonds_Å": {"Si1–H2": 1.5, "Si1–H3": 1.53, "Si1–H4": 1.58, "Si1–Si5": 2.58, "Si5–H6": 1.68, "Si5–H7": 1.51, "Si5–Si8": 2.47, "Si8–H9": 1.51, "Si8–H10": 1.6, "H11–Br12": 1.51}, "bader_charge_e": -1.38, "bader_charges_e": {"Si1": 1.53, "Si5": 0.79, "Si8": 0.87, "Br12": -0.22}, "work_function_eV": {"clean": 4.38, "with_it": 4.58}, "d_band_centre_of_the_bonded_atoms_when_clean_eV": 1.09, "largest_move_of_a_slab_atom_Å": 0.66, "wavenumbers_cm-1": "4 36 57 121 151 168 188 208 227 244 259 270 331 413 428 451 459 499 506 572 613 622 635 819 890 1148 1177 1224 1341 1569 1674 1700 1942 2037 2043 2112", "structure_Å": "Si1 0.00 0.00 1.88; H2 1.15 -0.04 2.84; H3 -1.21 -0.22 2.79; H4 -0.09 1.58 1.79; Si5 -0.68 -2.48 1.64; H6 -0.04 -4.01 1.36; H7 -0.04 -2.50 3.01; Si8 -3.05 -3.17 1.69; H9 -3.31 -3.56 3.13; H10 -3.75 -1.73 1.78; H11 -2.40 -5.59 1.91; Br12 -1.47 -6.39 2.79; Ti(s) 0.09 -1.14 -0.50; Ti(s) -0.87 1.87 0.08; Si(s) 1.78 0.67 -0.11; Si(s) 0.67 -3.74 -0.15; Si(s) -2.13 -2.27 -0.54; Ti(s) -3.56 -4.39 -0.59; Ti(s) -4.52 -1.46 -0.03"}}, "doubts": ["Some of these results are doubtful; see the notes after them."], "notes_on_the_results": {"doubts": ["SiH3SiH2SiH2* is 0.20 eV higher in rev-vdW-DF2 in the lowest pose found with no bond past the usual limit.", "On a rigid slab the saddle has no imaginary mode, so its lowest one is left out of the rates."]}, "run_times": ["a search for a fragment's poses with the learned potential PET-MAD (83 atoms): 1,132 s on 16 vCPUs (AMD EPYC).", "a search for a step's saddles with the learned potential PET-MAD (84 atoms): 3,562 s on 16 vCPUs (AMD EPYC).", "rev-vdW-DF2 search for a saddle and its ends in our DFT code, with the learned potential PET-MAD choosing the steps (84 atoms): 1,140 s on 16 vCPUs (Intel Xeon).", "rev-vdW-DF2 relaxation of a slab in our DFT code (72 atoms): 31 s on 16 vCPUs (AMD EPYC).", "rev-vdW-DF2 single point on a slab in our DFT code, with a search for lower electronic states, 3 runs (72 to 84 atoms): 14 to 344 s each on 16 vCPUs (AMD EPYC).", "r²SCAN+rVV10 single point on a slab in our DFT code, with a search for lower electronic states, 2 runs (72 to 84 atoms): 104 to 192 s each on 16 vCPUs (AMD EPYC, Intel Xeon).", "optB88-vdW single point on a slab in our DFT code, with a search for lower electronic states, 2 runs (72 to 84 atoms): 31 to 75 s each on 16 vCPUs (AMD EPYC, Intel Xeon).", "RPBE single point on a slab in our DFT code, with a search for lower electronic states, 2 runs (72 to 84 atoms): 33 to 40 s each on 16 vCPUs (AMD EPYC, Intel Xeon).", "searches for saddles and their ends with a learned potential, and not DFT (84 atoms): 30 s on one shared H100.", "rev-vdW-DF2 force constants of an adsorbate by finite differences in our DFT code, 2 runs (84 atoms): 520 to 588 s each on 16 vCPUs (Intel Xeon)."]}